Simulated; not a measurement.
{"formula": "RbNaRe2O8", "space_group": "C2/m", "property": "refractive index and optical absorption", "method": {"name": "r²SCAN by independent particles, moved to HSE06's gap, without excitons, local fields, phonons or spin–orbit coupling", "program": "dft", "known_error": "In our tests on 54 crystals with direct gaps over 1.2 eV, it missed the refractive index measured below the gap by 3% on average, while Abbe numbers were about a quarter too high, and absorption near the edge was often only half the measured."}, "notes": ["The onsets share the error of HSE06's gap. In our tests on 35 oxides of early transition metals to which it gave over 4 eV, HSE06's gap was always wider than the measured one, mostly an edge of absorption, by 1.0 eV on average.", "Coordinates of k are in the reciprocal axes of the conventional cell.", "The remaining notes are on the crystal's structure and ground state.", "The gap in r²SCAN is typically 20 to 30% too narrow, by our tests."], "values": {"refractive_index_at_long_wavelengths": 1.82, "electronic_permittivity": 3.3, "refractive_index_at_589_nm": 1.85, "refractive_index_at_589_nm_by_polarisation": {"nearly perpendicular to the ab plane": 1.84, "along b": 1.85, "at 8° from a": 1.86}, "birefringence_at_long_wavelengths": 0.021, "birefringence_at_589_nm": 0.023, "abbe_number": 32, "onset_of_direct_absorption_at_1_per_μm_eV": 5.87, "onset_above_band_gap_eV": 0.05, "onset_of_direct_absorption_at_10_per_μm_eV": 5.9, "direct_absorption_at_589_nm_per_μm": 0, "efficiency_of_an_ideal_solar_cell_0.5_μm_thick_by_direct_absorption_percent": 0.0}, "structure": {"cell": {"a": 10.426, "b": 5.892, "c": 7.324, "beta": 114.37}, "sites": [["Rb", "2a", 0, 0, 0], ["Na", "2d", 0, 0.5, 0.5], ["Re", "4i", 0.2199, 0, 0.6787], ["O", "4i", 0.1482, 0, 0.4199], ["O", "4i", 0.4014, 0, 0.7667], ["O", "8j", 0.1619, 0.2393, 0.7591]], "relaxed_in": "r²SCAN", "starting_structure": "a calculated one from the Alexandria database"}, "ground_state": {"method": "r²SCAN", "program": "dft", "energy_above_hull_meV_per_atom": 41, "magnetic_order": "none"}, "notes_on_the_results": {"notes": ["Every transition is moved up by 1.09 eV, which makes the least direct gap 5.87 eV, as in HSE06. The band gap in HSE06 is 5.82 eV, and without phonons nothing is absorbed between the two.", "The transition across r²SCAN's least direct gap, at the zone-boundary point k = (0, 0, 0.5), is allowed: its Kane energy 2|p|²/m is 1.30 eV, as a mean over polarisations. Several states lie at each end, and the Kane energy is summed over those at one end. Another strong transition lies only 0.08 eV higher, and isn't counted.", "Up to 13 eV, the mean ε₂, smoothed by 0.1 eV, has peaks of 7.8 at 6.3 eV, 5.2 at 8.5 eV, 5.2 at 10.1 eV and 4.3 at 11.9 eV."]}, "run_times": {"this_property": ["HSE06 single point with band energies (12 atoms, 30 k-points, bands at 7 k-points): 20 s on 16 vCPUs (Intel Xeon).", "r²SCAN single point with independent-particle optics (12 atoms, 100 k-points, 100 bands, k·p interpolation between the k-points): 37 s on 4 vCPUs (AMD EPYC).", "r²SCAN single point with independent-particle optics (12 atoms, 100 k-points, 1 k-point for the optics, 36 empty bands): 26 s on 4 vCPUs (Intel Xeon).", "Together these used 9.5 vCPU-minutes."]}}